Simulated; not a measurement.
{"formula": "C18H14Te", "space_group": "C2/c", "property": "effective masses", "method": {"name": "r²SCAN+rVV10 without spin–orbit coupling or phonons, as the bare bands' conductivity masses, averaged over each edge's carriers at 300 K", "program": "The DFT code and BoltzTraP2 26.3.1"}, "notes": ["A carrier's mass is the harmonic mean over directions.", "The distance to the next band is the least at one k-point, among the states within 0.1 eV of the edge.", "Spin–orbit coupling on its heavy atoms can change the masses markedly.", "Values are capped at 50 mₑ. A heavier mass is only rough, and the interpolation's noise can make it far too light.", "Coordinates of k are in the reciprocal axes of the conventional cell.", "The remaining notes are on the crystal's structure and ground state.", "In a crystal of molecules, the gap in r²SCAN+rVV10 was typically 35 to 45% narrower than by G₀W₀ in our tests."], "caution": "Some of these results are doubtful; see the notes after them.", "structure": {"cell": {"a": 25.355, "b": 4.868, "c": 11.205, "beta": 100.54}, "sites": [["C", "8f", 0.0436, 0.1687, 0.3564], ["C", "8f", 0.0716, 0.3428, 0.415], ["C", "8f", 0.1011, 0.3493, 0.0892], ["C", "8f", 0.1063, 0.4521, 0.975], ["C", "8f", 0.1366, 0.1528, 0.1463], ["C", "8f", 0.1475, 0.3488, 0.9192], ["C", "8f", 0.1779, 0.0516, 0.0917], ["C", "8f", 0.1825, 0.1521, 0.9772], ["C", "8f", 0.2161, 0.163, 0.6518], ["H", "8f", 0.0691, 0.4256, 0.1327], ["H", "8f", 0.1319, 0.0771, 0.2349], ["H", "8f", 0.1515, 0.4261, 0.8305], ["H", "8f", 0.2009, 0.3688, 0.6251], ["H", "8f", 0.2146, 0.0754, 0.9342], ["H", "8f", 0.2215, 0.151, 0.7504], ["H", "8f", 0.2554, 0.1421, 0.626], ["Te", "4e", 0, 0.882, 0.25]], "relaxed_in": "r²SCAN+rVV10", "starting_structure": "a measured one from the Crystallography Open Database"}, "values": {"electron_mass_mₑ": 3.9, "electron_masses_by_direction_mₑ": {"along b": 2.2, "at 20° from [101]": 3.3, "at 23° from [10−1]": "over 50"}, "electron_density_of_states_mass_mₑ": 7.4, "effective_density_of_conduction_states_at_300_K_per_cm3": 5.1e+20, "conduction_bottom_at": "near k = (0.75, 0, −0.42)", "distance_to_the_next_conduction_band_eV": 0.0, "hole_mass_mₑ": 3.1, "hole_masses_by_direction_mₑ": {"along c": 1.7, "along b": 2.7, "normal to the bc plane": "over 50"}, "hole_density_of_states_mass_mₑ": 3.3, "effective_density_of_valence_states_at_300_K_per_cm3": 1.5e+20, "valence_top_at": "zone-boundary point k = (1, 0, 0)", "distance_to_the_next_valence_band_eV": 0.11}, "ground_state": {"method": "r²SCAN+rVV10", "program": "dft", "energy_above_hull_meV_per_atom": 285, "magnetic_order": "none"}, "notes_on_the_results": {"notes": ["Electrons, whose edge lies at a point near k = (0.75, 0, −0.42): 2.20 mₑ along b, 3.30 at 20° from [101] and 58 at 23° from [10−1], with a harmonic mean of 3.88. Their density-of-states mass, with all bands and valleys, is 7.41 mₑ. At the edge's own wavevector, the next band lies 0.01 eV higher. Among the states within 0.1 eV of the edge, that vertical distance falls to zero.", "Holes, whose edge lies at the zone-boundary point k = (1, 0, 0): 1.68 mₑ along c, 2.67 along b and 140 normal to the bc plane, with a harmonic mean of 3.07. Their density-of-states mass, with all bands and valleys, is 3.29 mₑ. At the edge's own wavevector, the next band lies 0.31 eV lower. Among the states within 0.1 eV of the edge, that vertical distance falls to about 0.11 eV.", "HSE06 puts the conduction bottom at Γ, so the electrons' masses may differ from these."], "on_the_method": {"known_error": "We have no test on crystals of molecules or on bands as narrow as its electrons' and holes', whose masses depend strongly on the functional, and whose real carriers often hop as small polarons."}}, "run_times": {"this_property": ["r²SCAN+rVV10 single point with band energies, 6 runs (66 atoms, 15 k-points): from 8 s (bands at 1 k-point) to 86 s (bands at 320 k-points) on 16 vCPUs (Intel Xeon), summing to 4.9 min.", "BoltzTraP2, band interpolation and Boltzmann transport (66 atoms, 8 bands, 476 irreducible k-points): 4 s on 4 vCPUs (AMD EPYC).", "Together these used 79 vCPU-minutes."]}}